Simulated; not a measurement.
{"formula": "Ba2InGa", "space_group": "P4/mmm", "property": "orbital make-up of the electronic states", "method": {"name": "r²SCAN, with Löwdin's projections of the states", "program": "our DFT code", "known_error": "In our tests on 61 crystals, our DFT code and VASP agreed within 0.05 eV on a centre and 1 point on a share nine times in ten, but another choice of orbitals often changes a share by 10 to 60% of itself, and typically moves a centre by 0.1 eV, or by 0.3 for an early metal's d and 0.7 for a metal's p."}, "notes": ["Our DFT code projects the states on free atoms' orbitals, made orthogonal by Löwdin's method, and our own script averages over energy, so counts and shares are approximate.", "A shell's centre is the mean energy of the middle 80% of its filled states, over all its element's atoms, and its marks are the means around their 10% and 90% points. Its count includes its share of the bonds, so a formally empty shell has one too.", "Energies are from the Fermi level, and states are counted down to −17 eV. A shell may have gaps between its marks, so its centre is a mean and needn't be a level. Weight in a distant band can pull a mark far out, and the centre too.", "Densities of states are of both spins, and are converged to about 5%, except beside narrow peaks and in dips. Those at the Fermi level are averaged over about 0.1 eV, so beside a steep edge they take in its tail.", "The rest of the states lies in shells that aren't named, such as most elements' outer s, or in no orbital, as between the atoms. Most metals' empty p shells aren't projected on, so their neighbours' counts and shares take in part of that weight.", "The empty d shell of Ba is projected on for the shares, and not for the counts.", "The d shell of Ba is wide enough to take in part of the neighbours' states, so its weight at the Fermi level can be too high.", "These states are calculated without spin–orbit coupling, which would split Ba 5p and In 5p.", "The remaining notes are on the crystal's structure and ground state.", "r²SCAN can give a metal moments that are too large, or that the real one lacks, and can choose the wrong order."], "structure": {"cell": {"a": 4.192, "c": 8.416}, "sites": [["Ba", "2g", 0, 0, 0.2612], ["In", "1c", 0.5, 0.5, 0], ["Ga", "1d", 0.5, 0.5, 0.5]], "relaxed_in": "r²SCAN", "starting_structure": "a calculated one from the Alexandria database"}, "values": {"filled_shells": {"Ba 5p": {"electrons_per_atom": 5.9, "centre_eV": -14.08, "lower_mark_eV": -14.4, "upper_mark_eV": -13.9}, "In 5s": {"electrons_per_atom": 1.7, "centre_eV": -4.98, "lower_mark_eV": -5.8, "upper_mark_eV": -3.4}, "In 5p": {"electrons_per_atom": 2.6, "centre_eV": -1.07, "lower_mark_eV": -4.8, "upper_mark_eV": -0.4}, "Ga 4s": {"electrons_per_atom": 1.7, "centre_eV": -5.57, "lower_mark_eV": -6.4, "upper_mark_eV": -4.3}, "Ga 4p": {"electrons_per_atom": 2.6, "centre_eV": -1.1, "lower_mark_eV": -4.4, "upper_mark_eV": -0.5}}, "states_at_the_fermi_level_per_eV_per_atom": 0.067, "mean_states_per_eV_per_atom_in_ranges_from_the_fermi_level": {"−1.5 to 0 eV": 0.85, "−0.3 to 0 eV": 0.17, "0 to 0.3 eV": 0.38, "0 to 1.5 eV": 0.73}, "shares_at_the_fermi_level_percent": {"Ba 5d": 40, "Ga 4p": 31, "In 5p": 19, "In 5s": 2, "Ga 4s": 2, "the rest": 6}, "states_at_the_fermi_level_per_eV_per_atom_of_its_element": {"Ba 5d": 0.054, "In 5s": 0.006, "In 5p": 0.052, "Ga 4s": 0.004, "Ga 4p": 0.083}}, "ground_state": {"method": "r²SCAN", "program": "our DFT code", "energy_above_hull_meV_per_atom": 89, "magnetic_order": "antiferromagnetic"}, "notes_on_the_results": {"notes": ["Within 1.5 eV of the Fermi level the density of states, per eV and atom and averaged over about 0.1 eV, is highest (1.47) at the upper end of that range. Within 1.5 eV of the Fermi level it is lowest (0.034) at −0.05 eV."]}, "run_times": {"this_property": ["Our DFT code, r²SCAN single point with density of states, 2 runs (8 atoms, 100 k-points, 968-point k-mesh for the density of states, spin-polarised): 57 to 65 s each on 16 vCPUs (Intel Xeon).", "Of these, the runs added for the analysis of the shells (methods run: r²SCAN) used 15 vCPU-minutes.", "Of these, the runs added for the analysis of the Fermi level (methods run: r²SCAN) used 17 vCPU-minutes.", "A calculation may also rest on runs that weren't added for it."]}}